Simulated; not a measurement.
{"formula": "YNb2O5N", "space_group": "P1", "property": "effective masses", "method": {"name": "r²SCAN without spin–orbit coupling or phonons, as the bare bands' conductivity masses, averaged over each edge's carriers at 300 K", "program": "The DFT code and BoltzTraP2 26.3.1"}, "notes": ["A carrier's mass is the harmonic mean over directions.", "The distance to the next band is the least at one k-point, among the states within 0.1 eV of the edge.", "A density-of-states mass gives the effective density of states at 300 K, and can lie under the conductivity mass where a band isn't parabolic.", "Coordinates of k are in the reciprocal axes of the conventional cell.", "The remaining notes are on the crystal's structure and ground state.", "The gap in r²SCAN is typically 20 to 30% too narrow, by our tests."], "caution": "Some of these results are doubtful; see the notes after them.", "structure": {"cell": {"a": 5.251, "b": 5.645, "c": 14.878, "alpha": 89.76, "beta": 89.96, "gamma": 89.88}, "sites": [["Y", "1a", 0, 0, 0], ["Y", "1a", 0.0018, 0.4835, 0.4996], ["Y", "1a", 0.5002, 0.4682, 0.0007], ["Y", "1a", 0.5061, 0.9551, 0.5001], ["Nb", "1a", 0.0686, 0.0326, 0.6647], ["Nb", "1a", 0.069, 0.5407, 0.831], ["Nb", "1a", 0.4384, 0.4165, 0.3318], ["Nb", "1a", 0.4388, 0.9157, 0.168], ["Nb", "1a", 0.5548, 0.4183, 0.6723], ["Nb", "1a", 0.5683, 0.9252, 0.8393], ["Nb", "1a", 0.9235, 0.5463, 0.1698], ["Nb", "1a", 0.9545, 0.0407, 0.3404], ["O", "1a", 0.1089, 0.8654, 0.24], ["O", "1a", 0.1121, 0.3664, 0.2574], ["O", "1a", 0.1695, 0.3224, 0.9149], ["O", "1a", 0.1711, 0.8091, 0.5842], ["O", "1a", 0.2099, 0.6765, 0.092], ["O", "1a", 0.2777, 0.7935, 0.9097], ["O", "1a", 0.2825, 0.2855, 0.5924], ["O", "1a", 0.3323, 0.6362, 0.4154], ["O", "1a", 0.3327, 0.1445, 0.0861], ["O", "1a", 0.3907, 0.0947, 0.7372], ["O", "1a", 0.6041, 0.1006, 0.2565], ["O", "1a", 0.6695, 0.6303, 0.5847], ["O", "1a", 0.7146, 0.8006, 0.0892], ["O", "1a", 0.7229, 0.2871, 0.4062], ["O", "1a", 0.7857, 0.6752, 0.9081], ["O", "1a", 0.793, 0.1547, 0.591], ["O", "1a", 0.8309, 0.8077, 0.4169], ["O", "1a", 0.8319, 0.3232, 0.0864], ["O", "1a", 0.8858, 0.359, 0.7403], ["O", "1a", 0.8959, 0.8645, 0.758], ["N", "1a", 0.2223, 0.1576, 0.4071], ["N", "1a", 0.3734, 0.5933, 0.7561], ["N", "1a", 0.607, 0.6007, 0.2386], ["N", "1a", 0.6656, 0.153, 0.9131]], "relaxed_in": "r²SCAN", "starting_structure": "a calculated one from the Materials Project"}, "values": {"electron_mass_mₑ": 11, "electron_masses_by_direction_mₑ": {"at 12° from the normal to the bc plane": 6.5, "at 12° from b": 12, "at 2° from the normal to the ab plane": 30}, "electron_density_of_states_mass_mₑ": 9.8, "effective_density_of_conduction_states_at_300_K_per_cm3": 7.7e+20, "conduction_bottom_at": "zone-boundary point k = (0, 0, 0.5)", "distance_to_the_next_conduction_band_eV": 0.01, "hole_mass_mₑ": 6.6, "hole_masses_by_direction_mₑ": {"at 13° from [110]": 3.0, "at 18° from [1−10]": 10, "at 7° from the normal to the ab plane": 47}, "hole_density_of_states_mass_mₑ": 4.9, "effective_density_of_valence_states_at_300_K_per_cm3": 2.8e+20, "valence_top_at": "zone-boundary point k = (0, 0, 0.5)", "distance_to_the_next_valence_band_eV": 0.05}, "ground_state": {"method": "r²SCAN", "program": "dft", "energy_above_hull_meV_per_atom": 65, "magnetic_order": "none"}, "notes_on_the_results": {"notes": ["The remaining notes are on the crystal's structure and ground state.", "Another structure of this formula, one from the Materials Project in space group P1 too but with its atoms arranged differently, lies 7 meV per atom below the crystal."], "on_the_method": {"known_error": "We have no test on bands as narrow as its electrons' and holes', whose masses depend strongly on the functional, and whose real carriers often hop as small polarons."}}, "run_times": {"this_property": ["r²SCAN single point with band energies, 5 runs (36 atoms, 24 k-points): from 41 s (bands at 40 k-points) to 6.7 min (bands at 320 k-points) on 16 vCPUs (Intel Xeon), summing to 16 min.", "BoltzTraP2, band interpolation and Boltzmann transport (36 atoms, 13 bands, 360 irreducible k-points): 8 s on 4 vCPUs (AMD EPYC).", "Together these used 4.3 vCPU-hours."]}}